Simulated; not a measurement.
{"formula": "Ba2RuO2Se2", "space_group": "C2/m", "property": "band gap", "method": {"name": "HSE06, without phonons or spin–orbit coupling", "program": "our DFT code", "known_error": "In our one test on a magnet of a 4d or 5d metal HSE06's gap was about 2 eV wider than the measured one, and in 44 magnetic insulators of 3d metals it missed by 0.7 eV on average."}, "notes": ["Whether the gap is direct is judged in the zone of the magnetic cell, which is twice as large as the crystal's primitive cell and folds its bands.", "The remaining notes are on the crystal's structure and ground state.", "r²SCAN can choose the wrong magnetic order, or give one to a crystal that really has none."], "caution": "The crystal's structure or ground state is in some doubt; see the notes after the results.", "structure": {"cell": {"a": 12.358, "b": 4.033, "c": 7.229, "beta": 120.27}, "sites": [["Ba", "4i", 0.19, 0, 0.727], ["Ru", "2a", 0, 0, 0], ["O", "4i", 0.1737, 0, 0.0769], ["Se", "4i", 0.46, 0, 0.7372]], "relaxed_in": "r²SCAN", "starting_structure": "a calculated one from the Alexandria database"}, "values": {"band_gap_eV": 1.72, "gap_type": "indirect", "least_direct_gap_eV": 2.01}, "ground_state": {"method": "r²SCAN", "program": "our DFT code", "energy_above_hull_meV_per_atom": 57, "band_gap_eV": 1.09, "magnetic_order": "antiferromagnetic"}, "repeats": [{"of": "relaxation and ground state", "report": ["VASP relaxed Ba₂RuO₂Se₂ again in r²SCAN, from our DFT code's structure but with its own starting spins, with VASP's own PAW files and energies of the elements. Our DFT code's values are in brackets.", "It has space group C2/m, with a = 12.355 Å (12.358 Å), b = 4.034 Å (4.033 Å), c = 7.228 Å (7.229 Å), β = 120.21° (120.27°), and no atom shifted by more than 0.004 Å within the cell.", "Formation energy: −1.907 eV per atom (−1.903).", "Volume: 22.24 Å³ per atom (22.23).", "Gap in HSE06: 1.58 eV (1.72).", "Gap in r²SCAN: 0.94 eV (1.09).", "Net moment: 2.00 μB per formula unit (0.00).", "Largest site moment: 1.11 μB (1.11).", "Magnetism: undecided, since the lowest states are too close to rank with confidence. One has opposed spins and no net moment, and the results here are for another, which is ferromagnetic, with a net moment of 2.00 μB per formula unit (μ₀M = 0.150 T). The moments within atomic spheres, whose radii are about 0.4 of each atom's shortest bond and so grow with it, are Ru 1.11, O 0.22, Se −0.03 μB.", "No state is clearly lower than this one, of those found from seven collinear starts. On the structure relaxed from parallel spins, rougher runs with fewer k-points give the states these energies in meV per Ru, by the share of Ru–Ru pairs that are opposed: all at 4.03 Å, half at 6.50 Å, half at 7.04 Å and all at 7.23 Å, −3.4; all at 4.03 Å, half at 6.50 Å, half at 7.04 Å and none at 7.23 Å, −3.2; none at 4.03 Å, all at 6.50 Å, none at 7.04 Å and all at 7.23 Å, −1.0; parallel, 0. With the full k-points, and relaxed only where that promised a gain, the best other state lies 3.2 meV per Ru lower. That is within these runs' error, and here parallel spins are shown. The gap depends on the order: in r²SCAN and on the same k-points, the other state, with opposed spins and no net moment, has a gap that is 0.12 eV wider. The list leaves out further states, from +0.3 up."], "run_times": {"this_calculation": ["The learned potential PET-OMat, finite-difference Hessian to precondition DFT's relaxation (7 atoms): 21 s on 4 vCPUs (AMD EPYC)."]}}], "notes_on_the_results": {"notes": ["The remaining notes are on the crystal's structure and ground state.", "The ground state leaves out spin–orbit coupling, which is strong on Ru, and can change or remove the moments, and with them the order and any gap."]}, "run_times": {"this_property": ["Our DFT code, HSE06 single point with band energies, 2 runs (14 atoms, 36 k-points, spin-polarised): 48 s (bands at 1 k-point) and 55 s (bands at 11 k-points) on 16 vCPUs (AMD EPYC)."]}}